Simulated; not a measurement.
{"formula": "Sc3Zr2N4", "space_group": "C2/m", "property": "relaxed structure and formation energy", "method": {"name": "r²SCAN", "program": "dft", "known_error": "On compounds other than oxides and halides in our tests, it missed measured formation enthalpies by 0.06 eV per atom and volumes by 1.6% on average. Its competing phases and elements may have used one too. Put on one zero, their energies agreed within 0.13 meV per atom in nine of ten, but about one magnetic run in fifty ended in another state."}, "notes": ["A learned potential took the relaxation's first steps, and DFT finished it. No distortion of lower symmetry was looked for, except any that an order of spins or orbitals brings, so the crystal may be unstable against one.", "The hull is built from a list of measured and predicted phases of these elements, in the same method. Most of those were relaxed by a learned potential and then loosely by DFT, which in a few left the potential's cell as it was.", "In our tests the cohesive energies of 22 transition metals missed by 0.4 eV per atom on average, and a compound carries its elements' errors in proportion.", "The states at the Fermi level are averaged over about 0.1 eV.", "A label such as Sc1 counts that element's sites, in the structure's order.", "The formation energy is relative to hcp Sc (ferromagnetic in r²SCAN, unlike the real metal; the moments lower it by about 40 meV per atom), ω-Zr (lower in r²SCAN than its usual form) and N₂ molecules.", "Our list of phases has no other structure of this formula, so none was compared."], "structure": {"cell": {"a": 10.682, "b": 3.228, "c": 7.879, "beta": 120.06}, "sites": [["Sc", "2a", 0, 0, 0], ["Sc", "4i", 0.2063, 0, 0.81], ["Zr", "4i", 0.3942, 0, 0.6097], ["N", "4i", 0.2, 0, 0.2962], ["N", "4i", 0.401, 0, 0.1025]], "relaxed_in": "r²SCAN", "before_relaxation": {"source": "a calculated one from the Alexandria database", "space_group": "C2/m", "cell": {"a": 10.718, "b": 3.242, "c": 7.919, "beta": 119.95}, "sites": [["Sc", "2a", 0, 0, 0], ["Sc", "4i", 0.2066, 0, 0.8108], ["Zr", "4i", 0.395, 0, 0.61], ["N", "4i", 0.2004, 0, 0.2965], ["N", "4i", 0.4003, 0, 0.1018]]}}, "values": {"formation_energy_eV_per_atom": -1.862, "energy_above_hull_meV_per_atom": 65, "cohesive_energy_eV_per_atom": 6.6, "band_gap_eV": 0.0, "states_at_fermi_level_per_eV_per_atom": 0.29, "unenhanced_sommerfeld_coefficient_mJ_per_K2_per_mol_of_atoms": 0.67, "density_g_per_cm3": 5.27, "volume_Å3_per_atom": 13.06, "magnetic_order": "none", "dimensions_of_bonding": 3, "is_polar": false, "nearest_neighbours_Å": {"Sc–N": 2.2, "Zr–N": 2.22}, "neighbours": {"Sc1": "6 N (2 at 2.24 and 4 at 2.29 Å), 4 Zr at 3.14 Å and 8 Sc (4 at 3.16 and 4 at 3.23 Å) [ScN₆ octahedron]", "Sc2": "5 N (1 at 2.20, 2 at 2.27 and 2 at 2.28 Å), 7 Sc (2 at 3.10, 2 at 3.16 and 3 at 3.23 Å) and 5 Zr (1 at 3.11, 2 at 3.31 and 2 at 3.34 Å)", "Zr": "4 N (2 at 2.22, 1 at 2.23 and 1 at 2.30 Å), 7 Sc at 3.11 to 3.34 Å and 5 Zr (2 at 3.12, 2 at 3.23 and 1 at 3.47 Å)", "N1": "3 Zr (2 at 2.22 and 1 at 2.30 Å) and 3 Sc (1 at 2.24 and 2 at 2.27 Å)", "N2": "5 Sc (1 at 2.20, 2 at 2.28 and 2 at 2.29 Å) and 1 Zr at 2.23 Å"}, "lowest_mixture_of_other_formulas": [{"formula": "Sc5ZrN6", "space_group": "C2/m", "share_of_atoms": 0.8, "formation_energy_eV_per_atom": -2.178, "structure_is_from": "Alexandria"}, {"formula": "Zr4N", "space_group": "Cmce", "share_of_atoms": 0.167, "formation_energy_eV_per_atom": -0.83, "structure_is_from": "Alexandria"}, {"formula": "Zr2N", "space_group": "P4_2/mnm", "share_of_atoms": 0.033, "formation_energy_eV_per_atom": -1.38, "structure_is_from": "the Materials Project"}], "energy_above_that_mixture_meV_per_atom": 65}, "notes_on_the_results": {"notes": ["No lower state came from starting with parallel or opposed spins."]}, "run_times": {"relaxation_and_ground_state": ["The learned potential PET-MAD, first guess at the structure, which DFT may not use (9 atoms): 12 s on 4 vCPUs (Intel Xeon).", "r²SCAN single point, 5 runs (9 atoms): from 8 s (288 k-points, light settings) to 12 s (384 k-points, light settings) on 4 vCPUs (AMD EPYC), summing to 52 s.", "r²SCAN single point, 9 runs: from 4 s (9 atoms, 288 k-points, spin-polarised, light settings) to 25 s (18 atoms, 200 k-points, spin-polarised, light settings) on 16 vCPUs, summing to 1.8 min.", "r²SCAN relaxation (9 atoms, 300 k-points, 6 steps): 9 s on 16 vCPUs (AMD EPYC).", "r²SCAN single point with band energies (9 atoms, 400 k-points, bands at 482 k-points): 8 s on 16 vCPUs (AMD EPYC).", "Together these used 37 vCPU-minutes."]}}